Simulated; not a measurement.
{"formula": "PbCdOCl2", "space_group": "P2_1/c", "property": "Seebeck coefficient against doping and temperature", "of": {"carriers": "holes"}, "method": {"name": "Boltzmann equation at a constant relaxation time, on r²SCAN's bands with spin–orbit coupling", "program": "The DFT code and BoltzTraP2 26.3.1", "known_error": "In our only tests with gaps over 1 eV in r²SCAN, on three oxides and TiCoSb, whose gaps reach 2.2 eV, it fell short of all 14 measured coefficients, typically by a third. Our checks add no k-points between the lines that a note describes, so a value can occasionally be off by several times what they show, above all where many bands cross near an edge, as in a supercell."}, "notes": ["Each mass is that of one parabolic band with as many holes and the same conductivity or Seebeck coefficient.", "The values without an axis are for grains of all orientations side by side. In so low a symmetry the axes are the conductivity's principal ones, which are found anew at each doping and temperature.", "While one sign of carrier conducts, the coefficient depends on how the relaxation time changes with energy, and not on its length. The second set of values has scattering in proportion to the density of states, which in doped crystals missed measurements by more, nearly always falling short, and sometimes had the wrong sign.", "The highest power factor is sought among the dopings of 10¹⁷ to 10²¹ per cm³ that give the coefficient the carriers' own sign, and leave the Fermi level within 0.5 eV of the gap.", "Doping only moves the Fermi level in the static crystal's bands, which is crude at 10²¹ per cm³. Phonon drag and polarons are left out, and whether the crystal can be so doped or so heated isn't calculated.", "The remaining notes are on the crystal's structure and ground state.", "The gap in r²SCAN is typically 20 to 30% too narrow, by our tests.", "With spin–orbit coupling a gap in r²SCAN is usually too narrow, so it needn't be nearer the real one than the gap without."], "structure": {"cell": {"a": 6.37, "b": 12.135, "c": 5.972, "beta": 95.63}, "sites": [["Pb", "4e", 0.1719, 0.1444, 0.3228], ["Cd", "4e", 0.4676, 0.6514, 0.6263], ["O", "4e", 0.3518, 0.2456, 0.5933], ["Cl", "4e", 0.0892, 0.6565, 0.7091], ["Cl", "4e", 0.3792, 0.5389, 0.2353]], "relaxed_in": "r²SCAN", "starting_structure": "a calculated one from the Open Quantum Materials Database"}, "values": {"net_doping_per_cm3": [1e+18, 1e+19, 1e+20, 1e+21], "seebeck_coefficient_microvolt_per_K": {"300 K": [646, 448, 253, 90], "600 K": [732, 534, 337, 149], "900 K": [778, 579, 381, 187]}, "seebeck_coefficient_with_scattering_by_density_of_states_microvolt_per_K": {"300 K": [596, 398, 202, 24], "600 K": [678, 479, 282, 93], "900 K": [732, 533, 336, 144]}, "seebeck_coefficient_by_axis_microvolt_per_K": {"best conducting": {"300 K": [639, 440, 245, 76], "600 K": [718, 520, 323, 133], "900 K": [765, 567, 369, 175]}, "second": {"300 K": [639, 441, 246, 84], "600 K": [725, 527, 331, 170], "900 K": [800, 602, 406, 219]}, "third": {"300 K": [700, 502, 308, 142], "600 K": [784, 586, 387, 162], "900 K": [781, 582, 382, 173]}}, "conductivity_over_relaxation_time_1e18_per_ohm_m_s": {"300 K": [0.0098, 0.098, 0.95, 7.0], "600 K": [0.006, 0.06, 0.58, 4.7], "900 K": [0.004, 0.04, 0.4, 3.4]}, "conductivity_over_relaxation_time_by_axis_1e18_per_ohm_m_s": {"best conducting": {"300 K": [0.018, 0.18, 1.7, 12], "600 K": [0.01, 0.1, 0.97, 7.4], "900 K": [0.0063, 0.063, 0.62, 5.2]}, "second": {"300 K": [0.0082, 0.081, 0.78, 5.5], "600 K": [0.0047, 0.046, 0.45, 3.8], "900 K": [0.0032, 0.032, 0.32, 3.0]}, "third": {"300 K": [0.0033, 0.033, 0.34, 3.7], "600 K": [0.0033, 0.033, 0.33, 2.9], "900 K": [0.0025, 0.025, 0.25, 2.1]}}, "fermi_level_below_the_valence_band_top_eV": {"300 K": [-0.14, -0.08, -0.01, 0.08], "600 K": [-0.34, -0.22, -0.1, 0.04], "900 K": [-0.57, -0.39, -0.21, -0.02]}, "conductivity_mass_in_electron_masses": {"300 K": [2.9, 2.9, 3.0, 4.0], "600 K": [4.7, 4.7, 4.8, 6.0], "900 K": [7.0, 7.0, 7.1, 8.2]}, "seebeck_mass_in_electron_masses": {"300 K": [3.3, 3.2, 3.2, 3.2], "600 K": [3.2, 3.2, 3.2, 3.0], "900 K": [3.0, 3.0, 3.0, 2.9]}, "highest_power_factor_over_relaxation_time_1e10_W_per_m_K2_s": {"300 K": 7.4, "600 K": 11, "900 K": 12}, "doping_at_that_power_factor_per_cm3": {"300 K": 3e+20, "600 K": 6e+20, "900 K": 1e+21}, "seebeck_coefficient_at_that_power_factor_microvolt_per_K": {"300 K": 163, "600 K": 185, "900 K": 190}, "gap_of_these_bands_eV": 3.6}, "ground_state": {"method": "r²SCAN", "program": "dft", "energy_above_hull_meV_per_atom": 1, "magnetic_order": "none"}, "notes_on_the_results": {"notes": ["The bands have a gap of 3.60 eV, against a gap of 3.78 eV without spin–orbit coupling.", "The sums count the calculated bands' states within 1.2 eV of the band edges, with BoltzTraP2's limit on the Fermi function's argument (fd._FD_XMAX) set to 60. For the second set, our script finds the mean squared velocity at each energy in bins of 0.005 meV, on up to eight randomly shifted k-meshes.", "BoltzTraP2 interpolated the bands from 522 k-points that symmetry leaves distinct, and misses further points near the edges by about 1 meV. The crystal's lattice planes lie up to 12.1 Å apart, so each k-point near a band edge was put on a line of 16 across the zone, at right angles to those planes. As a check, the sums were repeated with lines of half as many, and with a Fourier series that is smoother from one line to the next, each time with other random shifts. That changes the given tables of Seebeck coefficients and conductivities by 4% or less, with a coefficient's size taken as at least 86 μV/K and at most 500."]}, "run_times": {"this_property": ["r²SCAN+SOC single point with band energies, 3 runs (20 atoms, 24 k-points): from 26 s (bands at 10 k-points) to 74 s (bands at 82 k-points) on 16 vCPUs (Intel Xeon), summing to 2.4 min.", "r²SCAN+SOC single point with band energies, 3 runs (20 atoms, 24 k-points): from 3.9 min (bands at 144 k-points) to 5.4 min (bands at 143 k-points) on 16 vCPUs (Intel Xeon), summing to 14 min.", "BoltzTraP2, band interpolation and Boltzmann transport, 3 runs (20 atoms, 18 bands): from 21 s (288 irreducible k-points) to 35 s (522 irreducible k-points) on 4 vCPUs (AMD EPYC), summing to 84 s.", "Together these used 4.4 vCPU-hours."]}}